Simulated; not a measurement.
{"formula": "Cs2Pb3HgBr8", "space_group": "R3m", "property": "relaxed structure and formation energy", "method": {"name": "r²SCAN+rVV10", "program": "dft"}, "notes": ["A learned potential took the relaxation's first steps, and DFT finished it. No distortion of lower symmetry was looked for, except any that an order of spins or orbitals brings, so the crystal may be unstable against one.", "The values with spin–orbit coupling rest on a further run, with no atom moved. All the others leave it out. In our tests on four compounds of Pb, formation energies lay 0.12 eV per atom below measured enthalpies on average without the coupling, and 0.03 below with it.", "The hull is built from a list of measured and predicted phases of these elements, in the same method. Most of those were relaxed by a learned potential and then loosely by DFT, which in a few left the potential's cell as it was.", "Without spin–orbit coupling, which lowers free atoms of Tl, Pb, Bi and Po, the cohesive energy is too high.", "A label such as Cs1 counts that element's sites, in the structure's order.", "The formation energy is relative to bcc Cs, fcc Pb, solid Hg and solid Br₂.", "Our list of phases has no other structure of this formula, so none was compared.", "Without spin–orbit coupling, the gap in r²SCAN+rVV10 of a halide of Tl or Pb is typically about 10% too narrow.", "With spin–orbit coupling a gap in r²SCAN+rVV10 is usually too narrow, so it needn't be nearer the real one than the gap without."], "values": {"formation_energy_eV_per_atom": -1.17, "energy_above_hull_meV_per_atom": 131, "cohesive_energy_eV_per_atom": 2.85, "band_gap_eV": 2.77, "gap_is_direct": false, "least_direct_gap_eV": 2.79, "density_g_per_cm3": 4.72, "volume_Å3_per_atom": 43.36, "magnetic_order": "none", "formation_energy_with_spin_orbit_eV_per_atom": -1.103, "band_gap_with_spin_orbit_eV": 2.31, "least_direct_gap_with_spin_orbit_eV": 2.34, "dimensions_of_bonding": 3, "is_polar": true, "nearest_neighbours_Å": {"Pb–Br": 2.99, "Cs–Br": 3.44, "Hg–Br": 3.45}, "neighbours": {"Cs1": "6 Br (3 at 3.67 and 3 at 3.68 Å)", "Cs2": "4 Br (3 at 3.44 and 1 at 3.48 Å) [CsBr₄, with angles of 86 and 128°]", "Pb": "6 Br at 2.99 to 3.09 Å [PbBr₆ octahedron, angles 84 to 94°]", "Hg": "4 Br (3 at 3.45 and 1 at 3.46 Å) [HgBr₄, with angles of 83 and 130°]", "Br1": "3 Pb at 3.09 Å and 1 Cs at 3.48 Å", "Br2": "3 Pb at 3.02 Å and 1 Hg at 3.46 Å", "Br3": "2 Pb at 3.06 Å (94° apart) and 2 Cs at 3.44 and 3.67 Å", "Br4": "2 Pb at 2.99 Å (92° apart), 1 Hg at 3.45 Å and 1 Cs at 3.68 Å"}, "lowest_mixture_of_other_formulas": [{"formula": "CsPb2Br5", "space_group": "I4/mcm", "share_of_atoms": 0.571, "formation_energy_eV_per_atom": -1.345, "structure_is_from": "the Materials Project"}, {"formula": "CsPbBr3", "space_group": "Pnma", "share_of_atoms": 0.357, "formation_energy_eV_per_atom": -1.491, "structure_is_from": "the Materials Project"}, {"formula": "Hg", "share_of_atoms": 0.071}], "energy_above_that_mixture_meV_per_atom": 131}, "structure": {"cell": {"a": 8.781, "c": 27.271}, "sites": [["Cs", "3a", 0, 0, 0], ["Cs", "3a", 0, 0, 0.3593], ["Pb", "9b", 0.1639, 0.8361, 0.8357], ["Hg", "3a", 0, 0, 0.646], ["Br", "3a", 0, 0, 0.2316], ["Br", "3a", 0, 0, 0.7729], ["Br", "9b", 0.1549, 0.8451, 0.1032], ["Br", "9b", 0.1744, 0.8256, 0.565]], "relaxed_in": "r²SCAN+rVV10", "before_relaxation": {"source": "a calculated one from the Alexandria database", "space_group": "R3m", "cell": {"a": 9.151, "c": 27.164}, "sites": [["Cs", "3a", 0, 0, 0], ["Cs", "3a", 0, 0, 0.3649], ["Pb", "9b", 0.1639, 0.8361, 0.8357], ["Hg", "3a", 0, 0, 0.6437], ["Br", "3a", 0, 0, 0.2314], ["Br", "3a", 0, 0, 0.7747], ["Br", "9b", 0.1511, 0.8489, 0.1034], ["Br", "9b", 0.1799, 0.8201, 0.5635]]}}, "notes_on_the_results": {"notes": ["Through its 6 Br, Pb shares edges with 4 Pb, and corners with 3 Hg. Through its 4 Br, Hg shares corners with 9 Pb. That count leaves out Cs.", "No moments survive from a start with parallel spins.", "The band gap is indirect, from the zone-boundary point k = (0, 0.5, 1) to a point near k = (0, 0, 0.5). The least direct gap lies at a point near k = (0, 0, 0.67). Here k is in the reciprocal axes of the conventional cell."], "on_the_method": {"known_error": "On compounds with a large volume per atom in our tests, it missed measured formation enthalpies by 0.06 eV per atom and volumes by 1.7% on average. Its competing phases and elements may have used any of our builds. Put on one zero, their energies agreed within 0.13 meV per atom in nine of ten, but about one magnetic run in fifty ended in another state."}}, "run_times": {"relaxation_and_ground_state": ["The learned potential PET-MAD, first guess at the structure, which DFT may not use (14 atoms): 19 s on 4 vCPUs (Intel Xeon).", "r²SCAN+rVV10 single point, 2 runs (14 atoms, 16 k-points): 13 s and 25 s (spin-polarised) on 4 vCPUs (Intel Xeon).", "r²SCAN+rVV10 relaxation (14 atoms, 16 k-points, 6 steps): 36 s on 4 vCPUs (Intel Xeon).", "r²SCAN+rVV10 relaxation (14 atoms, 108 k-points, 2 steps): 25 s on 16 vCPUs (Intel Xeon).", "r²SCAN+rVV10 single point with band energies, 2 runs (14 atoms, 16 k-points, bands at 26 k-points): 9 to 15 s each on 16 vCPUs (Intel Xeon).", "r²SCAN+rVV10 single point with band energies (14 atoms, 16 k-points, bands at 7 k-points): 21 s on 4 vCPUs (Intel Xeon).", "r²SCAN+rVV10+SOC single point with band energies, 2 runs (14 atoms, 16 k-points): 20 s (bands at 9 k-points) and 24 s (with a search for the band edges over many further k-points) on 16 vCPUs (Intel Xeon).", "Together these used 32 vCPU-minutes."]}}